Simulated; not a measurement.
{"formula": "Ca3Pd3Tl2Pb", "space_group": "Amm2", "property": "orbital make-up of the electronic states", "method": {"name": "r²SCAN, with Löwdin's projections of the states", "program": "our DFT code", "known_error": "In our tests on 61 crystals, our DFT code and VASP agreed within 0.05 eV on a centre and 1 point on a share nine times in ten, but another choice of orbitals often changes a share by 10 to 60% of itself, and typically moves a centre by 0.1 eV, or by 0.3 for an early metal's d and 0.7 for a metal's p."}, "notes": ["Our DFT code projects the states on free atoms' orbitals, made orthogonal by Löwdin's method, and our own script averages over energy, so counts and shares are approximate.", "A shell's centre is the mean energy of the middle 80% of its filled states, over all its element's atoms, and its marks are the means around their 10% and 90% points. Its count includes its share of the bonds, so a formally empty shell has one too.", "Energies are from the Fermi level, and states are counted down to −12 eV, or −17 for Tl 6s, Tl 6p, Pb 6s and Pb 6p. A shell may have gaps between its marks, so its centre is a mean and needn't be a level. Weight in a distant band can pull a mark far out, and the centre too.", "Densities of states are of both spins, and are converged to about 5%, except beside narrow peaks and in dips. Those at the Fermi level are averaged over about 0.1 eV, so beside a steep edge they take in its tail.", "The rest of the states lies in shells that aren't named, such as most elements' outer s, or in no orbital, as between the atoms. Most metals' empty p shells aren't projected on, so their neighbours' counts and shares take in part of that weight.", "The empty d shell of Ca is projected on for the shares, and not for the counts.", "The d shell of Ca is wide enough to take in part of the neighbours' states, so its weight at the Fermi level can be too high.", "These states are calculated without spin–orbit coupling, which would split Pb 6p and Tl 6p."], "values": {"filled_shells": {"Pd 4d": {"electrons_per_atom": 9.5, "centre_eV": -2.88, "lower_mark_eV": -3.6, "upper_mark_eV": -2.1}, "Tl 6s": {"electrons_per_atom": 1.6, "centre_eV": -6.68, "lower_mark_eV": -8.0, "upper_mark_eV": -1.9}, "Tl 6p": {"electrons_per_atom": 2.4, "centre_eV": -2.13, "lower_mark_eV": -4.8, "upper_mark_eV": -0.3}, "Pb 6s": {"electrons_per_atom": 1.7, "centre_eV": -8.78, "lower_mark_eV": -9.8, "upper_mark_eV": -3.4}, "Pb 6p": {"electrons_per_atom": 3.1, "centre_eV": -2.43, "lower_mark_eV": -4.5, "upper_mark_eV": -0.3}}, "states_at_the_fermi_level_per_eV_per_atom": 0.41, "mean_states_per_eV_per_atom_in_ranges_from_the_fermi_level": {"−1.5 to 0 eV": 0.42, "−0.3 to 0 eV": 0.45, "0 to 0.3 eV": 0.4, "0 to 1.5 eV": 0.45}, "shares_at_the_fermi_level_percent": {"Tl 6p": 38, "Ca 3d": 21, "Pb 6p": 15, "Pd 4d": 13, "Tl 6s": 2, "Pb 6s": 1, "the rest": 10}, "states_at_the_fermi_level_per_eV_per_atom_of_its_element": {"Ca 3d": 0.25, "Pd 4d": 0.16, "Tl 6s": 0.038, "Tl 6p": 0.7, "Pb 6s": 0.042, "Pb 6p": 0.57}}, "structure": {"cell": {"a": 3.988, "b": 13.488, "c": 7.755}, "sites": [["Ca", "2a", 0, 0, 0], ["Ca", "4d", 0, 0.2019, 0.3983], ["Pd", "2a", 0, 0, 0.6], ["Pd", "4e", 0.5, 0.165, 0.1017], ["Tl", "4e", 0.5, 0.1337, 0.7311], ["Pb", "2b", 0.5, 0, 0.3389]], "relaxed_in": "r²SCAN", "starting_structure": "a calculated one from the Open Quantum Materials Database"}, "ground_state": {"method": "r²SCAN", "program": "our DFT code", "energy_above_hull_meV_per_atom": 3, "magnetic_order": "none"}, "notes_on_the_results": {"notes": ["Within 1.5 eV of the Fermi level the density of states, per eV and atom and averaged over about 0.1 eV, is highest (0.73) at +0.75 eV. It stays above half of that from −0.47 to +1.03 eV. Within 1.5 eV of the Fermi level it is lowest (0.32) at −1.25 eV."]}, "run_times": {"this_property": ["Our DFT code, r²SCAN single point with density of states, 2 runs (9 atoms, 324 k-points, 1,700-point k-mesh for the density of states): 72 to 77 s each on 16 vCPUs (Intel Xeon).", "Of these, the runs added for the analysis of the shells (methods run: r²SCAN) used 21 vCPU-minutes.", "Of these, the runs added for the analysis of the Fermi level (methods run: r²SCAN) used 19 vCPU-minutes.", "A calculation may also rest on runs that weren't added for it."]}}